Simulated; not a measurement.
{"formula": "NH4VO3", "space_group": "Pbcm", "property": "electric field gradients and quadrupole couplings", "method": {"name": "r²SCAN+rVV10", "program": "dft", "known_error": "In our tests on 74 crystals, 83 quadrupole couplings of various elements lay typically 10% from the measured ones, and within 25% four times in five, though small ones can be far off."}, "notes": ["The gradients are for atoms at rest. Vzz is the tensor's principal value of largest size. A coupling is the size of eQVzz/h, for the isotope's tabulated quadrupole moment Q (Stone, IAEA, INDC(NDS)-0833, 2021). A site's number counts its element's sites in the structure's order.", "Our tests had no ²H, and no ¹⁴N in a molecule. Where water or a CH₃, NH₃ or NH₄ group turns, a measured coupling is an average, and can be far smaller.", "The remaining notes are on the crystal's structure and ground state.", "In our tests on thirteen oxides of pentavalent V, the gap in r²SCAN was from 13% narrower than the measured one to 30% wider, and more often wider."], "caution": "Some of these results are doubtful; see the notes after them.", "values": {"sites": {"N": {"Vzz_1e21_V_per_m2": 0.85, "asymmetry": 0.76, "isotope": "14N", "quadrupole_coupling_size_MHz": 0.418, "highest_NQR_line_MHz": 0.393}, "H1": {"Vzz_1e21_V_per_m2": 2.46, "asymmetry": 0.03, "isotope": "2H", "quadrupole_coupling_size_MHz": 0.17, "highest_NQR_line_MHz": 0.129}, "H2": {"Vzz_1e21_V_per_m2": 2.47, "asymmetry": 0.0, "isotope": "2H", "quadrupole_coupling_size_MHz": 0.171, "highest_NQR_line_MHz": 0.128}, "H3": {"Vzz_1e21_V_per_m2": 3.13, "asymmetry": 0.01, "isotope": "2H", "quadrupole_coupling_size_MHz": 0.216, "highest_NQR_line_MHz": 0.163}, "V": {"Vzz_1e21_V_per_m2": -2.84, "asymmetry": 0.69, "Vzz_axis": "towards a neighbouring O", "isotope": "51V", "quadrupole_coupling_size_MHz": 3.58, "highest_NQR_line_MHz": 0.728}, "O1": {"Vzz_1e21_V_per_m2": 3.48, "asymmetry": 0.34, "isotope": "17O", "quadrupole_coupling_size_MHz": 2.15, "highest_NQR_line_MHz": 0.632}, "O2": {"Vzz_1e21_V_per_m2": -2.86, "asymmetry": 0.81, "isotope": "17O", "quadrupole_coupling_size_MHz": 1.77, "highest_NQR_line_MHz": 0.482}, "O3": {"Vzz_1e21_V_per_m2": -2.68, "asymmetry": 0.02, "isotope": "17O", "quadrupole_coupling_size_MHz": 1.66, "highest_NQR_line_MHz": 0.497}}}, "structure": {"cell": {"a": 4.764, "b": 11.743, "c": 5.77}, "sites": [["N", "4d", 0.0616, 0.0853, 0.25], ["H", "4d", 0.1108, 0.5309, 0.25], ["H", "4d", 0.2495, 0.0399, 0.25], ["H", "8e", 0.0558, 0.1367, 0.1067], ["V", "4d", 0.4572, 0.8263, 0.25], ["O", "4c", 0.423, 0.25, 0], ["O", "4d", 0.1147, 0.8291, 0.25], ["O", "4d", 0.4319, 0.4599, 0.25]], "relaxed_in": "r²SCAN+rVV10", "starting_structure": "a calculated one from the Materials Project"}, "ground_state": {"method": "r²SCAN+rVV10", "program": "dft", "energy_above_hull_meV_per_atom": 0, "magnetic_order": "none"}, "notes_on_the_results": {"notes": ["By Löwdin's projections, V's d orbitals hold 3.29 electrons, and dxy + dx²−y² − (dxz + dyz)/2 − dz² is −0.15, with z along the axis of Vzz. These counts move charge from anions to cations, so they compare only between sites with like neighbours, and to about 0.03 electron. A positive imbalance makes Vzz more positive, but uneven p orbitals, which aren't counted, often outweigh it.", "Where the asymmetry is near 1, Vzz's sign and axis say little."]}, "run_times": {"this_property": ["r²SCAN+rVV10 single point with electric field gradients (36 atoms, 120 k-points): 12 s on 16 vCPUs (AMD EPYC).", "r²SCAN+rVV10 single point (36 atoms, 120 k-points): 15 s on 16 vCPUs (AMD EPYC).", "Together these used 7.2 vCPU-minutes."]}}